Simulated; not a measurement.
{"formula": "SrHfO3", "space_group": "Pnma", "property": "pair of antisites", "of": {"defect": "Hf and Sr on each other's sites", "charge": 0}, "method": {"name": "r²SCAN supercell, relaxed in a fixed cell", "program": "dft", "known_error": "It wasn't checked against measurement; in seven tests a larger cell changed it by up to 0.34 eV, and may change it by more where the two atoms aren't neighbours or leave their sites."}, "notes": ["Two nearby atoms of unlike elements, from among Hf and Sr, were exchanged in a supercell of 80 atoms that repeats every 11.5 Å, and all atoms were relaxed in the fixed cell.", "Only the neutral defect was calculated, though in a crystal with a gap a charged one may cost less.", "The values leave out spin–orbit coupling.", "The remaining notes are on the crystal's structure and ground state.", "The gap in r²SCAN is typically 20 to 30% too narrow, by our tests.", "With spin–orbit coupling a gap in r²SCAN is usually too narrow, so it needn't be nearer the real one than the gap without."], "structure": {"cell": {"a": 5.798, "b": 8.164, "c": 5.769}, "sites": [["Sr", "4c", 0.0264, 0.25, 0.4943], ["Hf", "4a", 0, 0, 0], ["O", "4c", 0.4848, 0.25, 0.5696], ["O", "8d", 0.2178, 0.5365, 0.7176]], "relaxed_in": "r²SCAN", "starting_structure": "a calculated one from the Materials Project"}, "values": {"energy_to_exchange_two_nearby_atoms_eV": 4.59}, "ground_state": {"method": "r²SCAN", "program": "dft", "energy_above_hull_meV_per_atom": 0, "magnetic_order": "none"}, "notes_on_the_results": {"notes": ["The cheapest pair is Hf–Sr (3.51 Å), whose exchange takes 4.59 eV.", "The mean distance to the atoms that were nearest to each site goes from 2.08 to 2.36 Å with Sr on Hf's site and from 2.65 to 2.19 Å with Hf on Sr's site. The distances that shorten by 0.4 Å or more, to under 3.6 Å, are 1 Hf–O from 2.56 to 2.05 Å, 1 Hf–O from 2.79 to 2.12 Å, 1 Hf–O from 2.79 to 2.26 Å, 1 O–O from 2.92 to 2.51 Å, 2 O–O from 3.49 to 2.79 Å, 1 O–O from 3.57 to 2.98 Å and 2 more, which may include new bonds. One O atom moves by 0.8 Å.", "The crystal's gap in r²SCAN is 4.78 eV, and the swap leaves 2.0 electrons in it, about 0.3 eV above the valence band. Further filled levels lie up to about 0.2 eV above the valence band.", "A learned potential (PET-OMat) gave DFT its first guesses, and found no other low minimum by pushing the atoms around this pair, leaving aside any in which it goes back. Also relaxed: Hf–Sr (3.56 Å) from its first guess, 0.01 eV higher; Hf–Sr (3.42 Å), 0.09 eV higher; Hf–Sr (3.67 Å) from its first guess, 0.11 eV higher; Hf–Sr (3.56 Å) from a pushed guess, 0.28 eV higher; Hf–Sr (3.67 Å) from a pushed guess, 0.39 eV higher."]}, "run_times": {"this_property": ["The learned potential PET-OMat, relaxations of a supercell with an antisite pair (80 atoms, 4 defect positions): 63 s on 16 vCPUs (AMD EPYC).", "r²SCAN relaxation in a fixed cell, 7 runs (80 atoms, 8 k-points): from 2.5 min (4 steps) to 8.8 min (5 steps) on 16 vCPUs, summing to 30 min.", "r²SCAN single point, 16 runs (80 atoms): from 89 s (16 k-points) to 6.3 min (8 k-points, spin-polarised) on 16 vCPUs, summing to 44 min.", "r²SCAN single point, 2 runs (20 atoms): 9 s (32 k-points) and 11 s (64 k-points) on 4 vCPUs (AMD EPYC).", "Together these used 20 vCPU-hours.", "Its runs, timed or not, include those on the perfect crystal."]}}